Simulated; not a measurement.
{"formula": "Cs2CaRuH6", "space_group": "P-3m1", "property": "relaxed structure and formation energy", "method": {"name": "r²SCAN", "program": "dft", "known_error": "On compounds other than oxides and halides in our tests, it missed measured formation enthalpies by 0.06 eV per atom and volumes by 1.6% on average. Its competing phases and elements may have used any of our builds. Put on one zero, their energies agreed within 0.13 meV per atom in nine of ten, but about one magnetic run in fifty ended in another state."}, "notes": ["A learned potential took the relaxation's first steps, and DFT finished it. No distortion of lower symmetry was looked for, except any that an order of spins or orbitals brings, so the crystal may be unstable against one.", "The hull is built from a list of measured and predicted phases of these elements, in the same method. Most of those were relaxed by a learned potential and then loosely by DFT, which in a few left the potential's cell as it was.", "In our tests the cohesive energies of 22 transition metals missed by 0.4 eV per atom on average, and a compound carries its elements' errors in proportion.", "The formation energy leaves out zero-point energy, which matters with so much hydrogen.", "The formation energy is relative to bcc Cs, fcc Ca, hcp Ru and H₂ molecules.", "Our list of phases has no other structure of this formula, so none was compared.", "The gap in r²SCAN is typically 20 to 30% too narrow, by our tests."], "structure": {"cell": {"a": 6.556, "c": 5.551}, "sites": [["Cs", "2d", "1/3", "2/3", 0.3371], ["Ca", "1a", 0, 0, 0], ["Ru", "1b", 0, 0, 0.5], ["H", "6i", 0.1268, 0.8732, 0.6782]], "relaxed_in": "r²SCAN", "before_relaxation": {"source": "a calculated one from the Alexandria database", "space_group": "P-3m1", "cell": {"a": 6.521, "c": 5.557}, "sites": [["Cs", "2d", "1/3", "2/3", 0.3326], ["Ca", "1a", 0, 0, 0], ["Ru", "1b", 0, 0, 0.5], ["H", "6i", 0.1284, 0.8716, 0.678]]}}, "values": {"formation_energy_eV_per_atom": -0.404, "energy_above_hull_meV_per_atom": 68, "cohesive_energy_eV_per_atom": 2.78, "band_gap_eV": 1.57, "gap_is_direct": false, "least_direct_gap_eV": 1.66, "density_g_per_cm3": 3.32, "volume_Å3_per_atom": 20.66, "magnetic_order": "none", "dimensions_of_bonding": 3, "is_polar": false, "nearest_neighbours_Å": {"Ru–H": 1.75, "Ca–H": 2.29, "Cs–H": 3.01}, "neighbours": {"Cs": "9 H (3 at 3.01 and 6 at 3.31 Å)", "Ca": "6 H at 2.29 Å", "Ru": "6 H at 1.75 Å [RuH₆ octahedron]", "H": "1 Ru at 1.75 Å, 1 Ca at 2.29 Å and 3 Cs (1 at 3.01 and 2 at 3.31 Å)"}, "shortest_distances_of_other_pairs_Å": {"Ca–Ru": 2.78, "Cs–Ru": 3.89}, "lowest_mixture_of_other_formulas": [{"formula": "Ca2RuH6", "space_group": "Fm-3m", "share_of_atoms": 0.45, "formation_energy_eV_per_atom": -0.713, "structure_is_from": "the Materials Project"}, {"formula": "Cs3RuH7", "space_group": "Fmm2", "share_of_atoms": 0.275, "formation_energy_eV_per_atom": -0.313, "structure_is_from": "Alexandria"}, {"formula": "CsH", "space_group": "Fm-3m", "share_of_atoms": 0.25, "formation_energy_eV_per_atom": -0.26, "structure_is_from": "the Materials Project"}, {"formula": "Ru", "share_of_atoms": 0.025}], "energy_above_that_mixture_meV_per_atom": 68}, "notes_on_the_results": {"notes": ["Through its 6 H, Ca shares faces with 2 Ru. Through its 6 H, Ru shares faces with 2 Ca. That count leaves out Cs.", "No moments survive from a start with parallel spins.", "The band gap is indirect, from A to Γ. The least direct gap lies at Γ."]}, "run_times": {"relaxation_and_ground_state": ["The learned potential PET-MAD, first guess at the structure, which DFT may not use (10 atoms): 14 s on 4 vCPUs (Intel Xeon).", "r²SCAN single point, 2 runs (10 atoms): 10 s (60 k-points, spin-polarised) and 11 s (243 k-points) on 4 vCPUs (Intel Xeon).", "r²SCAN relaxation (10 atoms, 60 k-points, 6 steps): 10 s on 4 vCPUs (Intel Xeon).", "r²SCAN single point with band energies, 2 runs (10 atoms, 48 k-points): 5 s (bands at 6 k-points) and 15 s (bands at 52 k-points) on 4 vCPUs (Intel Xeon).", "Together these used 4.3 vCPU-minutes."]}}